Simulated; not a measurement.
{"formula": "ScTiCoRh", "space_group": "P4mm", "property": "magnetocrystalline anisotropy and orbital moments", "method": {"name": "r²SCAN with spin–orbit coupling, in the projected form, by second variation, summed by tetrahedra", "program": "dft", "known_error": "On 20 ferromagnetic metals in our tests, given their measured structures and orders, it had the measured easy direction for 16 and the anisotropy constant within a factor of two for 10, but another order can reverse its sign. r²SCAN has no unique form for spins that can tilt. On 60 random magnets with small cells, in the DFT code but with smearing, older PAW data and coarser k-meshes, the spin–orbit part in its multicollinear form, which we trust less, differed from the projected form's by a median of 21%, and had the other sign for 6. In the projected form, second variation came within 10% of self-consistent runs for 56 of the 58 of those that had both."}, "notes": ["The anisotropy is for 0 K, and includes the dipolar energy. We haven't tested the orbital moments against measurements.", "The remaining notes are on the crystal's structure and ground state.", "r²SCAN puts the magnetic metals Cr, Fe and Co too low in energy beside many of their compounds, so one that has been made can seem unstable, most of all where that element is among its competing phases.", "r²SCAN can give a metal moments that are too large, or that the real one lacks, and can choose the wrong order."], "caution": "Some of these results are doubtful; see the notes after them.", "structure": {"cell": {"a": 3.085, "c": 6.343}, "sites": [["Sc", "1a", 0, 0, 0], ["Ti", "1a", 0, 0, 0.4825], ["Co", "1b", 0.5, 0.5, 0.2666], ["Rh", "1b", 0.5, 0.5, 0.7241]], "relaxed_in": "r²SCAN", "starting_structure": "a calculated one from the Alexandria database"}, "values": {"anisotropy_constant_MJ_per_m3": -0.0046, "anisotropy_energy_meV_per_magnetic_atom": -0.0017, "easy_plane_at_right_angles_to": "c", "direction_is_clear_of_the_k_point_error": false, "spin_magnetisation_T": 0.2, "orbital_moments_μB": {"spins along c": {"Sc": -0.005, "Ti": -0.005, "Co": 0.045, "Rh": 0.002}, "spins along a": {"Sc": -0.005, "Ti": -0.011, "Co": 0.045, "Rh": 0.011}}}, "ground_state": {"method": "r²SCAN", "program": "dft", "energy_above_hull_meV_per_atom": 76, "magnetic_order": "ferromagnetic"}, "notes_on_the_results": {"notes": ["Spin–orbit coupling is added to the collinear state by second variation. In r²SCAN the spin moments within atomic spheres are Sc −0.11, Ti −0.16, Co 1.44, Rh 0.14 μB.", "The spins come out lying in the plane at right angles to c. Along c they cost 0.0017 meV per magnetic atom more, so K = −0.005 MJ/m³, to within about 0.053 from the k-points and how they are summed. K is too near its error, so which direction is easier isn't settled.", "In meV per magnetic atom, the energy along a less that along c is made of +0.0035 from spin–orbit coupling in second variation with smearing, +0.0032 from removing the smearing and −0.0084 from the dipolar fields between the atoms (without a sample's shape). Half the change in each element's spin–orbit energy is Sc −0.0035, Ti −0.0029, Co −0.0179, Rh +0.0276. That splits what two elements cause together equally between them, and would add up to the first part if second order were exact. The shares leave out what removing the smearing adds, so they are at best a rough guide to which element causes the anisotropy.", "Orbital moments are means over a site's atoms, projected on orthogonalised (Löwdin) atomic orbitals, in second variation, and positive where parallel to the atom's spin.", "The anisotropy field 2|K|/M would be 0.059 T, but no field, magnetic hardness or energy product is given as a value, since K's sign isn't settled.", "The elements' parts nearly cancel, so second variation may be far off a self-consistent result.", "The dipolar part is summed over the spin density of the run without spin–orbit coupling. It leaves out each atom's field on itself, taking an atom to be all the points that lie nearest to it. With touching spheres as the atoms, it would be −0.0082 meV per magnetic atom, in place of −0.0084.", "In its projected form, r²SCAN sees the spin density only along the direction that is being tested, so a tilt of the spins away from that direction has no exchange field.", "The finest k-mesh has 4,608 points. The directions' energies are summed on it by tetrahedra, which have no smearing but converge more slowly with the k-mesh. The density, the spin and orbital moments and the elements' shares have a Gaussian smearing of 0.1 eV. The PAW data and the cutoff, of 561 eV, are the defaults of the DFT code."]}, "run_times": {"this_property": ["r²SCAN single point (4 atoms, 576 k-points, spin-polarised): 21 s on 4 vCPUs (Intel Xeon).", "NumPy and SciPy, dipolar sum over the spin density: 2 s on 4 vCPUs (Intel Xeon).", "r²SCAN single point with force-theorem magnetic anisotropy, continued from the converged state (4 atoms, 576 k-points, 4,608-point k-mesh for the non-self-consistent bands, spin-polarised): 2.2 min on 4 vCPUs (Intel Xeon).", "Together these used 10 vCPU-minutes."]}}